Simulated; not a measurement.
{"formula": "RbPbCo2Cl8", "space_group": "R-3", "property": "magnetic ordering temperature, exchange couplings and magnons", "method": {"name": "r²SCAN linear response, with a classical Monte Carlo", "program": "The DFT code and UppASD 6.0.2"}, "notes": ["These values belong to the calculated collinear order, which may well not be the real one, and another order would have others.", "The spins are turned slightly, with all the electrons free to relax, and the energy is mapped on E = −Σ J e·e over pairs of unit vectors, so a positive J favours parallel spins.", "The response leaves out the U with which the crystal was relaxed.", "The Curie–Weiss temperature is much rougher than an ordering temperature, and can have the wrong sign where couplings compete.", "A coupling's neighbours are the number of such pairs that an atom of its first site has, on average.", "An element's sites are numbered as they come in the structure.", "The values leave out spin–orbit coupling.", "The remaining notes are on the crystal's structure and ground state.", "r²SCAN+U+rVV10 can choose the wrong magnetic order, or give one to a crystal that really has none."], "caution": "Some of these results are doubtful; see the notes after them.", "values": {"curie_temperature_K": 44, "mean_field_temperature_K": 58, "curie_weiss_temperature_K": 58, "model_keeps_the_order": true, "magnon_bandwidth_meV": 14, "spin_wave_stiffness_meV_Å2": 52, "exchange_stiffness_pJ_per_m": 0.45, "mean_spins_with_what_they_induce_μB": {"Co": 3.5}, "chief_couplings": [{"pair": "Co–Co", "distance_Å": 5.73, "neighbours": 3, "J_meV": 1.29}, {"pair": "Co–Co", "distance_Å": 5.95, "neighbours": 3, "J_meV": 2.34}, {"pair": "Co–Co", "distance_Å": 6.42, "neighbours": 6, "J_meV": 0.4}, {"pair": "Co–Co", "distance_Å": 8.75, "neighbours": 3, "J_meV": 0.8}, {"pair": "Co–Co", "distance_Å": 10.85, "neighbours": 3, "J_meV": -0.24}, {"pair": "Co–Co", "distance_Å": 10.85, "neighbours": 3, "J_meV": -0.07}, {"pair": "Co–Co", "distance_Å": 11.11, "neighbours": 6, "J_meV": -0.07}]}, "structure": {"cell": {"a": 6.416, "c": 27.098}, "sites": [["Rb", "3a", 0, 0, 0], ["Pb", "3b", 0, 0, 0.5], ["Co", "6c", 0, 0, 0.2527], ["Cl", "6c", 0, 0, 0.3338], ["Cl", "18f", -0.0142, 0.3495, 0.4414]], "relaxed_in": "r²SCAN+U+rVV10 (U = 2.3 eV on Co)", "starting_structure": "a calculated one from the Alexandria database"}, "ground_state": {"method": "r²SCAN+U+rVV10", "program": "dft", "energy_above_hull_meV_per_atom": 99, "magnetic_order": "ferromagnetic", "kind_of_order_is_decided_in_this_method": false}, "notes_on_the_results": {"notes": ["An oxide or a halide without a gap is often a false metal, whose couplings can be far from the real crystal's.", "In this calculation it is a metal. The moments on Cl1 (0.22 μB) and Cl2 (0.17 μB) count as induced, and not as spins. Induced moments are by Hirshfeld's partitioning.", "All of one atom's couplings add up to: Co +14.9 meV. The model fades them out between 12 and 24 Å, and each sum is of the faded ones, though the chief couplings are given whole.", "In the model this order is stable against every small turn, so no spiral, canting or other order lies lower.", "The magnons are from linear spin-wave theory without anisotropy. Their stiffness is the geometric mean of three principal values that run from 46 to 65 meV Å². The higher magnons would be broadened by the electrons' spin flips.", "The response is on a k-mesh of 320 points, with a smearing of 0.1 eV.", "A metal's distant couplings converge slowly. In our test on 142 metals of up to 16 atoms, by the force theorem, a k-mesh 1.5 times as fine, with the couplings faded out by 36 Å, changed the mean-field temperature by a median 1%. It changed those stiffnesses and magnon speeds that we would give as values by a median 3%, and one in ten by over 14%, and it reversed the order's stability against small turns in 9 of the metals.", "The remaining notes are on the crystal's structure and ground state.", "The magnetic order is undecided, since the lowest states are too close to rank with confidence.", "The ground state's Fermi level lies about 0.2 eV below a gap of about 2.7 eV, with 1 hole between them for every 12 atoms.", "The crystal comes out as a metal with its U, which suits insulators: a U favours moments, and an order of charges or orbitals that would open a gap can be missed."]}, "run_times": {"this_property": ["r²SCAN single point (12 atoms, 60 k-points, spin-polarised, light settings): 45 s on 16 vCPUs (Intel Xeon).", "r²SCAN single point with exchange couplings (12 atoms, 320 k-points, spin-polarised): 4.7 min on 16 vCPUs (Intel Xeon).", "UppASD, classical Heisenberg Monte Carlo temperature scan with the model's ground state and spin waves (2 spins and 362 couplings per cell, supercells of some thousands of spins): 2.3 min on 2 vCPUs (AMD EPYC).", "Together these used 92 vCPU-minutes."]}}